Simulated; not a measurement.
{"formula": "SrCaAu2Zn2", "space_group": "P-3m1", "property": "optical response and colour of a metal", "method": {"name": "r²SCAN", "program": "dft", "known_error": "In our tests on 21 metals, its reflectance near 633 nm missed the measured one by 4 percentage points in the median, but by 19 to 28 in copper, TiN and AuAl₂, and in an earlier test by 38 in VN."}, "notes": ["The spectrum is that of independent particles, without local fields or spin–orbit coupling. The free electrons' damping isn't calculated, but taken as 0.1 eV. The transitions between bands are smeared by 0.1 eV, and their lifetimes, which would smooth peaks and dips, are left out.", "A reflectance is a flat surface's at normal incidence, and the colour is that of its mirror reflection in daylight. They and ε are means over polarisations. The film is free-standing and has that mean ε, and the sunlight is AM1.5G. The sphere is far smaller than the wavelength, and a value for a range is a mean over photon energy. The dip is the lowest clear local minimum from 390 to 750 nm, and its place is only rough.", "r²SCAN puts the filled d bands of Au too high, so any transitions from them begin too low, in a true metal by some tenths of an eV.", "The lowest plasmon is taken as the first energy at which ε₁ rises through zero with an ε₂ under 2, or under 5 if that zero is sharp. The strongest peak of energy loss can lie far higher."], "values": {"unscreened_plasma_energy_of_free_electrons_eV": 5.48, "least_unscreened_plasma_energy_over_polarisations_eV": 3.17, "polarisation_of_plasmon_and_onset": "across c", "lowest_plasmon_eV": 4.0, "interband_onset_eV": null, "width_of_clear_window_above_plasmon_eV": 0.0, "reflectance_percent": {"450 nm": 61, "550 nm": 58, "633 nm": 60, "650 nm": 62}, "permittivity_at_633_nm": {"ε1": -9.5, "ε2": 13}, "dip_in_reflectance": {"wavelength_nm": 580, "reflectance_percent": 57}, "interband_ε2": {"0.5 eV": 56, "0.75 eV": 29, "1 eV": 13, "1.25 eV": 11, "1.5 eV": 16, "2 eV": 12, "3 eV": 4.7, "5 eV": 4.8}, "plasmonic_quality_−ε1/ε2_at_633_nm": 0.74, "colour_CIELAB": {"L*": 81, "a*": 1, "b*": -3, "C*": 3}, "sunlight_absorbed_by_an_opaque_piece_percent": 31, "daylight_through_a_10_nm_film_percent": 37, "width_of_hyperbolic_range_eV": 0.0, "absorption_of_a_small_sphere_in_water_um2_per_um3": {"400 to 700 nm": 22, "700 to 1350 nm": 6.9}, "mean_interband_ε2_from_800_to_2500_nm": 22}, "structure": {"cell": {"a": 4.512, "c": 7.964}, "sites": [["Sr", "1a", 0, 0, 0], ["Ca", "1b", 0, 0, 0.5], ["Au", "2d", "1/3", "2/3", 0.2745], ["Zn", "2d", "1/3", "2/3", 0.7241]], "relaxed_in": "r²SCAN", "starting_structure": "a calculated one from the Alexandria database"}, "ground_state": {"method": "r²SCAN", "program": "dft", "energy_above_hull_meV_per_atom": 9, "magnetic_order": "none"}, "notes_on_the_results": {"notes": ["The free electrons' plasma energy is 5.48 eV (6.3 across c and 3.2 along c). The plasmon is given for light polarised across c, where the crystal conducts best. With the transitions between bands, the lowest plasmon lies at 4.00 eV, where that polarisation's ε₁ rises through zero and ε₂, with the free electrons' part, is 1.2. By axis, the lowest plasmons are: 4.00 eV across c and none under 8 eV (a zero at 2.09 eV is too damped) along c.", "Up to 8 eV, the mean ε₂ of the transitions between bands has local peaks of 16 at 1.5 eV and 5.0 at 5.3 eV. For light polarised across c, the ε₂ of the transitions between bands is already over 1 at 0.3 eV, the lowest energy that is looked at, so no onset is given. But it falls under 1 higher up. Counting only energies below 5 eV, it stays there longest from 3.61 eV, and that stretch ends at 3.96 eV. It is over 1 at the plasmon, so no clear window, in which it would stay under 1, opens there.", "At 633 nm, by axis, ε is −13 + 18i across c and −1.8 + 3.6i along c. Depending on the polarisation, it reflects 69% across c and 41% along c, a contrast of 29 points by the unrounded values.", "Between 0.5 and 5 eV, a small sphere of it in water absorbs with its most prominent peak at 3.55 eV, where its cross-section for each volume is 224 μm² per μm³ and ε is −3.3 + 1.2i for the polarisation that absorbs most. The sphere's plasmon needs ε₁ near −3.5 and a small ε₂.", "From 5.28 eV to 6.63 eV, ε₁ is negative for one polarisation and positive for another, and that is the widest of several such stretches. But to count as hyperbolic it has to be larger in size than ε₂ in both, and no such range is 0.05 eV wide. Within that stretch it comes nearest at 6.08 eV, where ε is −1.5 + 3.7i across c and 0.73 + 3.5i along c."]}, "run_times": {"this_property": ["r²SCAN single point with independent-particle optics (6 atoms, 450 k-points, 93 bands, k·p interpolation between the k-points): 60 s on 4 vCPUs (AMD EPYC)."]}}